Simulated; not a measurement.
{"formula": "Sc6Ir5Sn", "space_group": "Immm", "property": "Mössbauer parameters", "of": {"nucleus": "193Ir"}, "method": {"name": "r²SCAN", "program": "dft", "known_error": "These runs use's own PAW data, which differ from the ground state's."}, "notes": ["Spin–orbit coupling is left out, which can move the gradients at and beside Ir and Sn. In our tests it moved some heavy elements' by next to nothing, and Bi's in Bi₂Se₃ by over half.", "Where the asymmetry is near 1, the signs and Vzz's axis say little."], "caution": "Some of these results are doubtful; see the notes after them.", "structure": {"cell": {"a": 4.613, "b": 6.55, "c": 13.862}, "sites": [["Sc", "4g", 0, 0.2343, 0], ["Sc", "8l", 0, 0.2572, 0.3277], ["Ir", "2b", 0, 0.5, 0.5], ["Ir", "4i", 0, 0, 0.1673], ["Ir", "4j", 0.5, 0, 0.3355], ["Sn", "2c", 0.5, 0.5, 0]], "relaxed_in": "r²SCAN", "starting_structure": "a calculated one from the Alexandria database"}, "values": {"sites": {"Ir1": {"isomer_shift_mm_per_s": 1.25, "quadrupole_splitting_mm_per_s": -0.54, "Vzz_1e21_V_per_m2": -3.16, "asymmetry": 0.83, "Vzz_axis": "along c"}, "Ir2": {"isomer_shift_mm_per_s": 1.16, "quadrupole_splitting_mm_per_s": 0.17}, "Ir3": {"isomer_shift_mm_per_s": 1.07, "quadrupole_splitting_mm_per_s": -0.41, "Vzz_1e21_V_per_m2": -2.46, "asymmetry": 0.69, "Vzz_axis": "along a"}}, "mean_isomer_shift_mm_per_s": 1.14}, "ground_state": {"method": "r²SCAN", "program": "dft", "energy_above_hull_meV_per_atom": 76, "magnetic_order": "none"}, "notes_on_the_results": {"notes": ["The parameters are for atoms at rest. Velocities are for the γ ray of 73 keV. The splitting has the sign of eQVzz, for the ground level's tabulated quadrupole moment Q of +751 mb (Stone, IAEA, INDC(NDS)-0833, 2021). A site's number counts its element's sites in the structure's order.", "At Ir1, a coarser mesh of k-points changes the quadrupole splitting by 0.05 mm/s.", "At Ir2, a coarser mesh of k-points changes the quadrupole splitting by 0.05 mm/s.", "So its gradient, in 10²¹ V/m², isn't given as a value: Vzz = +1.04 along b and η = 0.64.", "At Ir3, a coarser mesh of k-points changes the quadrupole splitting by 0.02 mm/s.", "By Löwdin's projections in the DFT code, Ir1's d orbitals hold 8.11 electrons, and dxy + dx²−y² − (dxz + dyz)/2 − dz² is −0.01, with z along the axis of Vzz; Ir2's d orbitals hold 8.12 electrons, and dxy + dx²−y² − (dxz + dyz)/2 − dz² is 0.00, with z along the axis of Vzz; Ir3's d orbitals hold 8.12 electrons, and dxy + dx²−y² − (dxz + dyz)/2 − dz² is −0.02, with z along the axis of Vzz. These counts move charge from anions to cations, so they compare only between sites with like neighbours, and to about 0.03 electron. A positive imbalance makes Vzz more positive, but uneven p orbitals, which aren't counted, often outweigh it.", "The isomer shift is against Ir metal, from the density at the nucleus by a straight line that is fitted to the measured shifts of 7 sites. So few sites make the known error itself unsure, and five of them are complex ions, which we calculated in salts of our own choice."]}, "run_times": {"this_property": ["r²SCAN single point with electric field gradients (12 atoms, 960 k-points): 81 s on 4 vCPUs (Intel Xeon).", "r²SCAN single point with electric field gradients on a coarser k-mesh as a check (12 atoms, 432 k-points): 27 s on 4 vCPUs (Intel Xeon).", "r²SCAN single point (12 atoms, 432 k-points): 11 s on 16 vCPUs (AMD EPYC).", "Together these used 10 vCPU-minutes."]}}